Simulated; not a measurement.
{"formula": "LaIn3", "space_group": "Pm-3m", "property": "sound speeds, the Debye temperature, and rough estimates of the thermal conductivity", "method": {"name": "Christoffel's equation for sound, starting from the crystal as relaxed in SCAN", "program": "VASP 6.6.1", "run_in": "SCAN", "by_quantity": ["Debye temperature, longitudinal speed of sound, transverse speed of sound: SCAN, from the elastic constants"], "in_general": "The elastic constants, from strained cells in the ground state's own method, give the speeds and the Debye temperature. Cahill's model gives the conductivity of a glass, and Slack's formula a rough one for the crystal, with no scattering calculated and the anharmonicity guessed from Poisson's ratio. In our test on 51 measured crystals, with r²SCAN's elastic constants, Slack's was typically off by a factor of 2.6, either way. The ground state's own program gives the stresses. Our own scripts fit the elastic constants to them, and apply the published formulas."}, "structure": {"cell": {"a": 4.753}, "sites": [["La", "1a", 0, 0, 0], ["In", "3c", 0, 0.5, 0.5]], "relaxed_in": "SCAN", "starting_structure": "a calculated one from the Materials Project"}, "values": {"longitudinal_sound_speed_of_a_polycrystal_in_km/s": 3.57, "shear_sound_speed_of_a_polycrystal_in_km/s": 1.98, "Debye_mean_of_the_sound_speeds_in_km/s": 2.2, "highest_sound_speed_in_any_direction_in_km/s": 3.61, "lowest_sound_speed_in_any_direction_in_km/s": 1.89, "acoustic_impedance_of_a_polycrystal_in_MRayl": 26.7, "Debye_temperature_from_the_elastic_constants_in_K": 219, "least_lattice_thermal_conductivity_at_300_K_by_Cahill's_model_in_W/(m_K)": 0.45, "lattice_thermal_conductivity_at_300_K_by_Slack's_formula_in_W/(m_K)": null}, "notes_on_the_results": {"notes": ["Sound, from the elastic constants by VASP's SCAN: in a polycrystal 3.57 km/s lengthwise and 1.98 in shear, from a bulk modulus of 56.1 GPa, a shear modulus of 29.3 GPa and a density of 7.48 g/cm³. Its acoustic impedance is 26.7 MRayl.", "The three waves' speeds in km/s are 3.51, 2.04 and 2.04 along a. Over all directions they range from 1.89 to 3.61.", "Debye temperature: 219 K, from a mean speed of 2.20 km/s, which is over the single crystal's directions and weights the slowest waves most.", "Cahill's model gives 0.45 W/(m K) at 300 K for the conductivity that its lattice would have as a glass, which is roughly the least that it could have.", "In SCAN it is a metal, whose electrons carry and scatter heat, so Slack's estimate is left out."]}, "run_times": {"this_calculation": ["The learned potential PET-OMat, finite-difference Hessian to precondition DFT's relaxation, 2 runs (4 atoms): 1 s each on 4 vCPUs (Intel Xeon).", "VASP, SCAN relaxation in a fixed cell for the elastic constants, 2 runs (4 atoms, 16×16×16 k-mesh, 1 step): 5.3 to 5.8 min each on 32 vCPUs.", "Together these used 5.9 vCPU-hours."]}}